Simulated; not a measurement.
{"formula": "YZrRu", "space_group": "P-62m", "property": "orbital make-up of the electronic states", "method": {"name": "r²SCAN, with Löwdin's projections of the states", "program": "our DFT code", "known_error": "In our tests on 61 crystals, our DFT code and VASP agreed within 0.05 eV on a centre and 1 point on a share nine times in ten, but another choice of orbitals often changes a share by 10 to 60% of itself, and typically moves a centre by 0.1 eV, or by 0.3 for an early metal's d and 0.7 for a metal's p."}, "notes": ["Our DFT code projects the states on free atoms' orbitals, made orthogonal by Löwdin's method, and our own script averages over energy, so counts and shares are approximate.", "A shell's centre is the mean energy of the middle 80% of its filled states, over all its element's atoms, and its marks are the means around their 10% and 90% points. Its count includes its share of the bonds, so a formally empty shell has one too.", "Energies are from the Fermi level, and states are counted down to −12 eV, or −17 for Y 4d and Zr 4d. A shell may have gaps between its marks, so its centre is a mean and needn't be a level. Weight in a distant band can pull a mark far out, and the centre too.", "Densities of states are of both spins, and are converged to about 5%, except beside narrow peaks and in dips. Those at the Fermi level are averaged over about 0.1 eV, so beside a steep edge they take in its tail.", "The rest of the states lies in shells that aren't named, such as most elements' outer s, or in no orbital, as between the atoms. Most metals' empty p shells aren't projected on, so their neighbours' counts and shares take in part of that weight.", "The d shell of Y is wide enough to take in part of the neighbours' states, so its weight in the filled states and at the Fermi level can be too high."], "values": {"filled_shells": {"Y 4d": {"electrons_per_atom": 1.9, "centre_eV": -1.96, "lower_mark_eV": -3.2, "upper_mark_eV": -0.3}, "Zr 4d": {"electrons_per_atom": 3.0, "centre_eV": -1.94, "lower_mark_eV": -3.3, "upper_mark_eV": -0.3}, "Ru 4d": {"electrons_per_atom": 7.5, "centre_eV": -2.14, "lower_mark_eV": -3.1, "upper_mark_eV": -1.3}}, "states_at_the_fermi_level_per_eV_per_atom": 1.11, "mean_states_per_eV_per_atom_in_ranges_from_the_fermi_level": {"−1.5 to 0 eV": 0.71, "−0.3 to 0 eV": 0.88, "0 to 0.3 eV": 1.05, "0 to 1.5 eV": 0.96}, "shares_at_the_fermi_level_percent": {"Zr 4d": 42, "Y 4d": 28, "Ru 4d": 15, "the rest": 15}, "states_at_the_fermi_level_per_eV_per_atom_of_its_element": {"Y 4d": 0.94, "Zr 4d": 1.38, "Ru 4d": 0.5}}, "structure": {"cell": {"a": 7.017, "c": 4.624}, "sites": [["Y", "3f", 0.4164, 0, 0], ["Zr", "3g", 0.7434, 0, 0.5], ["Ru", "1a", 0, 0, 0], ["Ru", "2d", "1/3", "2/3", 0.5]], "relaxed_in": "r²SCAN", "starting_structure": "a calculated one from the Alexandria database"}, "ground_state": {"method": "r²SCAN", "program": "our DFT code", "energy_above_hull_meV_per_atom": 142, "magnetic_order": "none"}, "notes_on_the_results": {"notes": ["Within 1.5 eV of the Fermi level the density of states, per eV and atom and averaged over about 0.1 eV, is highest (1.55) at the upper end of that range. Within 1.5 eV of the Fermi level it is lowest (0.42) at −0.50 eV."]}, "run_times": {"this_property": ["Our DFT code, r²SCAN single point with density of states (9 atoms, 288 k-points, 1,694-point k-mesh for the density of states): 19 s on 16 vCPUs (AMD EPYC)."]}}